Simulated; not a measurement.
{"formula": "PdPt2Zn3", "space_group": "P4/mmm", "property": "optical response and colour of a metal", "method": {"name": "r²SCAN", "program": "dft", "known_error": "In our tests on 21 metals, its reflectance near 633 nm missed the measured one by 4 percentage points in the median, but by 19 to 28 in copper, TiN and AuAl₂, and in an earlier test by 38 in VN."}, "notes": ["The spectrum is that of independent particles, without local fields or spin–orbit coupling. The free electrons' damping isn't calculated, but taken as 0.1 eV. The transitions between bands are smeared by 0.1 eV, and their lifetimes, which would smooth peaks and dips, are left out.", "A reflectance is a flat surface's at normal incidence, and the colour is that of its mirror reflection in daylight. They and ε are means over polarisations. The film is free-standing and has that mean ε, and the sunlight is AM1.5G. The sphere is far smaller than the wavelength, and a value for a range is a mean over photon energy.", "The lowest plasmon is taken as the first energy at which ε₁ rises through zero with an ε₂ under 2, or under 5 if that zero is sharp. The strongest peak of energy loss can lie far higher. Over 8 eV ε₁ often grazes zero, so the plasmon can be many eV wide, and another zero could have counted. Its energy hasn't been tested against measurement."], "values": {"unscreened_plasma_energy_of_free_electrons_eV": 7.26, "least_unscreened_plasma_energy_over_polarisations_eV": 6.54, "polarisation_of_plasmon_and_onset": "along c", "lowest_plasmon_eV": 15.94, "interband_onset_eV": null, "reflectance_percent": {"450 nm": 51, "550 nm": 57, "633 nm": 60, "650 nm": 60}, "permittivity_at_633_nm": {"ε1": -5.4, "ε2": 14}, "interband_ε2": {"0.5 eV": 21, "0.75 eV": 19, "1 eV": 12, "1.25 eV": 12, "1.5 eV": 12, "2 eV": 13, "3 eV": 9.6, "5 eV": 6.7}, "plasmonic_quality_−ε1/ε2_at_633_nm": 0.39, "colour_CIELAB": {"L*": 80, "a*": 0, "b*": 6, "C*": 6}, "sunlight_absorbed_by_an_opaque_piece_percent": 34, "daylight_through_a_10_nm_film_percent": 33, "width_of_hyperbolic_range_eV": 0.0, "absorption_of_a_small_sphere_in_water_um2_per_um3": {"400 to 700 nm": 22, "700 to 1350 nm": 5.7}, "mean_interband_ε2_from_800_to_2500_nm": 15}, "structure": {"cell": {"a": 2.868, "c": 10.259}, "sites": [["Pd", "1a", 0, 0, 0], ["Pt", "2g", 0, 0, 0.3313], ["Zn", "1d", 0.5, 0.5, 0.5], ["Zn", "2h", 0.5, 0.5, 0.1649]], "relaxed_in": "r²SCAN", "starting_structure": "a calculated one from the Alexandria database"}, "ground_state": {"method": "r²SCAN", "program": "dft", "energy_above_hull_meV_per_atom": 5, "magnetic_order": "none"}, "notes_on_the_results": {"notes": ["The free electrons' plasma energy is 7.26 eV (6.5 across c and 8.5 along c). The plasmon is given for light polarised along c, where the crystal conducts best. That polarisation's ε₁ first rises through zero at 4.70 eV, but with an ε₂ of 5.6 that is too damped to count as a plasmon. The lowest zero that is sharp, or has little loss, is the plasmon at 15.94 eV.", "For light polarised along c, the ε₂ of the transitions between bands is already over 1 at 0.3 eV, the lowest energy that is looked at, so no onset is given. A clear window, in which it stays under 1 just above the plasmon, is looked for only where the plasmon lies under 5 eV.", "At 633 nm, by axis, ε is −1.2 + 16i across c and −14 + 9.1i along c. Depending on the polarisation, it reflects 52% across c and 76% along c, a contrast of 25 points by the unrounded values.", "The absorption of a small sphere of it in water has no strong, clear peak between 0.5 and 5 eV, but rises to 56 μm² per μm³ by 5 eV. The sphere's plasmon needs ε₁ near −3.5 and a small ε₂.", "From 3.98 eV to 4.70 eV, ε₁ is negative for one polarisation and positive for another, and that is the widest of several such stretches. But to count as hyperbolic it has to be larger in size than ε₂ in both, and no such range is 0.05 eV wide. Within that stretch it comes nearest at 4.50 eV, where ε is 0.92 + 7.1i across c and −0.77 + 5.6i along c."]}, "run_times": {"this_property": ["r²SCAN single point with independent-particle optics (6 atoms, 726 k-points, 363-point k-mesh for the optics, 89 bands, k·p interpolation between the k-points): 30 s on 4 vCPUs (AMD EPYC)."]}}